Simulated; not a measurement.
{"material": "amorphous SiO₂/largely crystalline HfO₂ with an oxide layer of 50% Be and 50% La, at 3.6×10¹⁴ cations/cm²", "family": "thinner and thicker dipole layers between amorphous silica and largely crystalline hafnia", "design": {"dopant": "La", "codopant": "Be", "share": 50, "cations": 4}, "added_cations_1e14_per_cm2": {"Be": 1.81, "La": 1.81}, "method": "Learned potentials made this structure. NEP89 quenched the two films, and PET-MAD relaxed them, and then, with every mass set to 25 u, melted the middle of the stack at 5000 K, held it at 3200 K for 4.5 ps, cooled it to 1400 K in 9 ps and then to 100 K, and relaxed it. r²SCAN at 500 eV (PAW, Γ point, dipole correction) then relaxed it for up to 12 steps, towards 0.12 eV/Å. Atoms tagged 0 stayed where the potentials put them, and those tagged 2 moved as one body. The undoped stacks' and crystalline oxides' values were calculated beforehand in the DFT code, with the same PAW files. A threshold shift is the vacuum step of a blank, which is the same stack with a layer of HfO₂, less this stack's. The blank's layer has as many cations as this one. What HSE06 adds to the blank is taken from a blank with eight. No cell was tested for whether bonds still join the silica to the hafnia.", "check_against_measurements": "At this dose the method failed its check. With La, Al and Y, mean shifts from the blank were 0.165 V off, where predicting no shift gives 0.166, though the three came out in the measured order. From the stack with no layer, which wasn't the check's zero, they were 0.05 V off. The measured values were interpolated or scaled from other doses, and the other elements and quantities are unchecked at this one. No measured shift was compared for Be. Measured with La alone, in other stacks: −55 mV for each 10¹⁴/cm² (Suarez-Segovia et al., IEEE Electron Device Letters), and −0.35 V from a cap of unknown dose (Sato et al., VLSI Symposium 2008).", "limits": "There is no silicon channel, gate metal or fixed charge, and the layer was put at the interface by hand. The potentials have no explicit long-range electrostatics. PET-MAD's energies favour large dipoles more than r²SCAN's do, so it probably exaggerates differences between layers. The slab's free faces can set its gap. The melt's height is fixed by an assumed volume for each oxide, which the added thickness mostly repeats.", "note": "This is one small glass. Its step scatters from glass to glass by 0.6 to 1.2 V, depending on the layer, so only the mean of many is a prediction. A state's shares are as the DFT code divides it among the atoms, and another division would give other shares.", "zero_of_the_shifts": "The blank only adds HfO₂ to HfO₂, which should shift nothing, yet its vacuum step lies 0.21 ± 0.05 V from that of the stack with no layer, for an unknown cause. So the zero of these shifts is unsure by about that much, and those from the blank were mostly more negative than the measured ones.", "threshold_shift_of_all_cells_V": {"mean": -0.301, "standard_error": 0.077, "cells": 127, "mean_from_the_stack_with_no_layer": -0.089}, "r2SCAN": {"vacuum_step_hafnia_less_silica_eV": -1.112, "slab_gap_eV": 4.088, "highest_filled_state_shares": {"O": 0.94, "Si": 0.04, "Hf": 0.0, "Be": 0.01, "La": 0.0}, "lowest_empty_state_shares": {"O": 0.35, "Si": 0.0, "Hf": 0.53, "Be": 0.0, "La": 0.11}, "threshold_shift_V": -0.679, "largest_force_left_eV_per_angstrom": 0.076, "dopants": {"Be": {"effective_coordination_number": 3.47, "oxygen_bond_angstrom": 1.584, "share_of_its_oxygens_on_Si": 0.71, "share_of_its_oxygens_on_Hf": 0.43}, "La": {"effective_coordination_number": 4.92, "oxygen_bond_angstrom": 2.42, "share_of_its_oxygens_on_Si": 0.3, "share_of_its_oxygens_on_Hf": 0.7}}, "Si_O_Si_bridges": 40, "oxygens_on_one_Si": 16, "O_O_bonds": 0}, "structure_from_the_learned_potentials": {"cell_angstrom": [10.5, 10.5, 28.0], "elements": "O Si O O O O O O O O O O O Si Si Si O O Si Si O O O O Si Si O Si Si O Si O Si O O O O Si O Si Si O O O Si O O O O O Si O O O O O O O Si O Si O Si O O Si Si Si Si O O O O Hf O O O Hf O O O Hf O O Hf O O Hf Hf O O Hf O O O O Hf O O O O Hf Hf O Hf O Hf Hf O Hf O O O Hf O O Hf O O Hf O O O Hf Hf O Hf O O O O Hf Hf O O Hf O O O O O Hf O O O O O Be O O Be La La", "tags": "100110001110111100110010000011100110110001111101011010011110000111001100121121222111221122211111122121222221211212221121221121112212211221112221111111111", "positions_angstrom": [[8.457, 0.297, 11.332], [8.002, 7.991, 6.243], [7.133, 3.147, 7.614], [7.699, 6.678, 9.801], [0.34, 9.917, 11.963], [8.863, 3.274, 5.706], [6.727, 7.056, 5.856], [1.797, 2.548, 8.693], [9.821, 7.199, 13.104], [2.704, 6.546, 16.26], [2.843, 6.855, 11.095], [3.029, 1.208, 6.779], [7.434, 3.012, 14.023], [6.947, 0.803, 11.041], [1.438, 3.752, 11.71], [3.386, 8.085, 12.028], [7.755, 9.486, 5.581], [6.931, 1.698, 5.357], [2.108, 5.193, 15.583], [6.13, 1.924, 13.851], [6.109, 5.636, 7.989], [7.339, 0.576, 7.717], [2.584, 4.322, 10.694], [2.779, 5.827, 8.595], [5.842, 5.8, 6.402], [6.678, 1.872, 8.484], [9.803, 2.257, 8.162], [6.895, 0.259, 6.159], [4.75, 9.303, 9.786], [2.33, 8.324, 13.282], [10.321, 5.673, 13.422], [10.271, 7.116, 8.374], [10.006, 3.238, 6.843], [4.71, 2.495, 14.061], [3.425, 4.418, 15.185], [5.298, 10.439, 6.161], [6.926, 5.465, 12.888], [7.503, 4.688, 14.159], [10.113, 4.796, 7.289], [2.876, 5.554, 6.995], [8.895, 7.682, 9.033], [7.089, 2.04, 10.007], [6.797, 5.216, 15.537], [6.047, 10.134, 10.358], [1.843, 0.922, 15.565], [0.11, 0.451, 9.608], [8.03, 8.326, 7.828], [4.989, 5.514, 10.242], [1.516, 6.285, 6.41], [6.246, 1.288, 12.363], [9.843, 10.129, 10.755], [4.183, 9.732, 8.327], [9.118, 4.92, 14.181], [0.881, 2.665, 6.194], [4.234, 6.1, 6.271], [9.281, 8.687, 10.212], [4.852, 7.834, 12.621], [3.578, 9.295, 10.897], [3.316, 5.632, 10.148], [3.01, 3.944, 6.801], [10.464, 6.344, 6.95], [6.355, 4.455, 5.587], [4.367, 0.51, 7.364], [0.361, 4.945, 12.098], [0.442, 2.753, 10.814], [6.08, 6.394, 9.389], [2.219, 2.569, 7.113], [7.271, 3.165, 6.001], [0.407, 2.033, 9.367], [5.427, 7.861, 9.491], [9.401, 7.14, 5.944], [5.075, 1.674, 8.267], [5.68, 7.081, 16.98], [9.148, 10.08, 22.215], [2.961, 10.327, 15.209], [0.175, 9.908, 18.834], [5.648, 8.617, 20.822], [9.11, 7.074, 18.312], [2.148, 0.84, 20.635], [2.149, 3.365, 20.823], [7.398, 0.874, 22.591], [0.056, 8.991, 13.673], [7.252, 9.972, 18.896], [6.721, 7.856, 14.7], [7.397, 7.498, 21.111], [3.896, 6.125, 22.582], [5.35, 2.675, 17.088], [10.113, 3.718, 17.56], [2.148, 10.082, 22.216], [3.899, 8.932, 22.643], [9.146, 0.834, 20.632], [5.686, 1.066, 18.42], [7.409, 2.092, 18.953], [3.708, 4.815, 18.107], [1.039, 5.658, 14.504], [7.258, 7.254, 19.057], [3.436, 3.032, 17.186], [3.898, 0.874, 22.586], [2.148, 8.615, 20.824], [0.739, 8.494, 15.45], [5.649, 6.091, 20.63], [2.469, 6.571, 18.313], [3.898, 2.25, 21.116], [9.148, 3.36, 20.826], [5.648, 4.834, 22.212], [7.395, 3.684, 22.641], [3.896, 7.501, 21.113], [8.962, 1.376, 14.893], [7.397, 8.932, 22.638], [2.605, 8.426, 15.421], [4.27, 10.003, 18.865], [0.399, 3.681, 22.641], [5.834, 9.967, 16.877], [5.649, 10.083, 22.215], [9.15, 8.611, 20.823], [0.395, 6.122, 22.591], [9.018, 0.488, 18.624], [4.086, 7.35, 19.081], [9.151, 6.084, 20.63], [2.172, 10.24, 18.702], [2.142, 6.089, 20.632], [3.898, 3.684, 22.641], [0.539, 7.031, 18.893], [7.417, 9.403, 15.731], [0.397, 7.495, 21.117], [8.582, 8.186, 16.825], [5.686, 8.572, 18.408], [6.876, 0.812, 14.797], [0.398, 8.931, 22.643], [7.397, 6.125, 22.583], [8.705, 0.465, 16.598], [2.148, 4.833, 22.214], [7.397, 2.247, 21.117], [2.433, 8.592, 17.556], [8.801, 5.19, 17.821], [0.398, 2.246, 21.115], [5.648, 3.366, 20.821], [1.86, 1.028, 17.23], [2.468, 2.374, 15.396], [9.567, 2.903, 15.953], [5.65, 0.84, 20.634], [9.148, 4.832, 22.215], [0.396, 0.872, 22.587], [10.391, 2.263, 18.836], [3.824, 2.04, 18.96], [1.373, 4.534, 16.963], [8.777, 9.779, 14.131], [3.247, 3.091, 14.137], [2.153, 3.148, 12.976], [0.445, 0.684, 14.743], [6.346, 6.695, 15.648], [7.053, 7.6, 12.434], [6.062, 5.034, 18.164]]}, "structure_after_r2SCAN": {"cell_angstrom": [10.5, 10.5, 28.0], "elements": "O Si O O O O O O O O O O O Si Si Si O O Si Si O O O O Si Si O Si Si O Si O Si O O O O Si O Si Si O O O Si O O O O O Si O O O O O O O Si O Si O Si O O Si Si Si Si O O O O Hf O O O Hf O O O Hf O O Hf O O Hf Hf O O Hf O O O O Hf O O O O Hf Hf O Hf O Hf Hf O Hf O O O Hf O O Hf O O Hf O O O Hf Hf O Hf O O O O Hf Hf O O Hf O O O O O Hf O O O O O Be O O Be La La", "tags": "100110001110111100110010000011100110110001111101011010011110000111001100121121222111221122211111122121222221211212221121221121112212211221112221111111111", "positions_angstrom": [[8.539, 0.303, 11.277], [8.002, 7.991, 6.243], [7.133, 3.147, 7.614], [7.709, 6.672, 9.797], [0.385, 9.822, 11.963], [8.863, 3.274, 5.706], [6.727, 7.056, 5.856], [1.797, 2.548, 8.693], [9.974, 7.024, 13.153], [2.869, 6.306, 16.322], [2.879, 6.799, 11.097], [3.029, 1.208, 6.779], [7.619, 2.782, 14.066], [7.009, 0.752, 11.015], [1.583, 3.62, 11.712], [3.49, 7.998, 12.025], [7.755, 9.486, 5.581], [6.931, 1.698, 5.357], [2.27, 4.967, 15.616], [6.292, 1.715, 13.9], [6.109, 5.636, 7.989], [7.339, 0.576, 7.717], [2.67, 4.246, 10.667], [2.779, 5.827, 8.595], [5.842, 5.8, 6.402], [6.678, 1.872, 8.484], [9.803, 2.257, 8.162], [6.895, 0.259, 6.159], [4.79, 9.28, 9.769], [2.452, 8.222, 13.3], [10.49, 5.507, 13.483], [10.271, 7.116, 8.374], [10.006, 3.238, 6.843], [4.882, 2.303, 14.128], [3.58, 4.208, 15.185], [5.298, 10.439, 6.161], [7.136, 5.226, 12.93], [7.704, 4.453, 14.21], [10.113, 4.796, 7.289], [2.876, 5.554, 6.995], [8.895, 7.682, 9.033], [7.082, 2.026, 10.014], [6.993, 4.96, 15.585], [6.1, 10.112, 10.297], [2.012, 0.699, 15.606], [0.162, 0.402, 9.582], [8.03, 8.326, 7.828], [5.02, 5.497, 10.238], [1.516, 6.285, 6.41], [6.352, 1.127, 12.392], [9.907, 10.086, 10.748], [4.183, 9.732, 8.327], [9.318, 4.703, 14.244], [0.881, 2.665, 6.194], [4.234, 6.1, 6.271], [9.305, 8.656, 10.222], [4.966, 7.694, 12.566], [3.66, 9.236, 10.925], [3.35, 5.588, 10.135], [3.01, 3.944, 6.801], [10.464, 6.344, 6.95], [6.355, 4.455, 5.587], [4.367, 0.51, 7.364], [0.523, 4.804, 12.149], [0.53, 2.65, 10.841], [6.091, 6.39, 9.383], [2.219, 2.569, 7.113], [7.271, 3.165, 6.001], [0.424, 1.996, 9.363], [5.427, 7.843, 9.41], [9.401, 7.14, 5.944], [5.075, 1.674, 8.267], [5.845, 6.784, 17.049], [9.316, 9.791, 22.275], [3.117, 10.076, 15.301], [0.369, 9.678, 18.869], [5.816, 8.328, 20.882], [9.269, 6.808, 18.372], [2.316, 0.55, 20.695], [2.317, 3.076, 20.884], [7.567, 0.585, 22.651], [0.234, 8.825, 13.666], [7.424, 9.715, 18.951], [6.863, 7.592, 14.762], [7.565, 7.209, 21.172], [4.065, 5.835, 22.643], [5.502, 2.401, 17.142], [10.274, 3.473, 17.609], [2.317, 9.793, 22.276], [4.068, 8.643, 22.703], [9.314, 0.545, 20.692], [5.855, 0.788, 18.474], [7.566, 1.83, 19.018], [3.842, 4.524, 18.153], [1.223, 5.52, 14.548], [7.426, 6.976, 19.124], [3.588, 2.748, 17.223], [4.067, 0.585, 22.647], [2.317, 8.326, 20.884], [0.862, 8.284, 15.467], [5.817, 5.802, 20.69], [2.634, 6.321, 18.371], [4.066, 1.96, 21.176], [9.316, 3.071, 20.887], [5.816, 4.544, 22.272], [7.563, 3.395, 22.702], [4.065, 7.211, 21.173], [9.108, 1.14, 14.946], [7.565, 8.643, 22.698], [2.717, 8.179, 15.481], [4.45, 9.724, 18.922], [0.568, 3.392, 22.702], [6.013, 9.682, 16.933], [5.817, 9.794, 22.275], [9.318, 8.322, 20.884], [0.564, 5.833, 22.652], [9.194, 0.226, 18.668], [4.256, 7.07, 19.138], [9.32, 5.795, 20.691], [2.367, 10.015, 18.744], [2.311, 5.799, 20.693], [4.067, 3.394, 22.701], [0.7, 6.757, 18.946], [7.589, 9.15, 15.766], [0.566, 7.206, 21.177], [8.713, 7.931, 16.9], [5.867, 8.288, 18.461], [7.027, 0.573, 14.819], [0.567, 8.642, 22.703], [7.566, 5.836, 22.643], [8.847, 0.214, 16.645], [2.316, 4.543, 22.275], [7.565, 1.958, 21.177], [2.59, 8.348, 17.615], [8.954, 4.931, 17.881], [0.567, 1.957, 21.176], [5.816, 3.077, 20.881], [2.068, 0.843, 17.277], [2.626, 2.144, 15.385], [9.696, 2.655, 16.025], [5.819, 0.551, 20.694], [9.316, 4.542, 22.275], [0.564, 0.583, 22.647], [10.537, 2.007, 18.876], [3.98, 1.749, 19.012], [1.515, 4.273, 16.957], [8.931, 9.546, 14.166], [3.414, 2.901, 14.147], [2.354, 2.993, 12.939], [0.603, 0.451, 14.799], [6.521, 6.428, 15.718], [7.173, 7.367, 12.488], [6.218, 4.741, 18.226]]}, "run_times": ["melt and quench of 2 cells with the learned potential PET-MAD, 64 runs (153 atoms): 1,815 to 4,744 s each on 4 vCPUs (AMD EPYC, Intel Xeon).", "r²SCAN relaxation, 127 runs (153 atoms): 96 to 649 s each on 16 vCPUs (AMD EPYC, Intel Xeon).", "HSE06 single point, 4 runs (153 atoms): 370 to 755 s each on 16 vCPUs (AMD EPYC, Intel Xeon)."]}